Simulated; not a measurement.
{"pair": "Ne–La", "atomic_numbers": [10, 57], "series": ["Short-range repulsion between Ne and another atom", "Short-range repulsion between La and another atom"], "about": "The energy of two neutral atoms as they're pushed together, over that of the separate atoms in the same method. It sets how an ion scatters and slows in plasma etching, sputtering and implantation. Each value is that of the lowest electronic state found with the nuclei at rest. A real collision can be too fast to stay in that state, and can eject electrons, and in a solid the neighbours change the last few eV.", "method": "All-electron calculations in PySCF, spin-unrestricted, with scalar relativity (spin-free X2C), Gaussian nuclei, density fitting and no spin–orbit coupling. The basis is Dyall's uncontracted all-electron triple-zeta one, to which we added even-tempered diffuse functions, and d and f functions in its gaps. It has no counterpoise correction. Of the functionals, r²SCAN is the main one, and only ωB97M-V has a term for dispersion.", "search": "At each distance r²SCAN searched the spins and the numbers of filled σ, π, δ and φ orbitals, in the like double-zeta basis, with real orbitals and the symmetry C2v. It moved one electron at a time, tried the neighbouring distances' configurations and orbitals, and tried opposite spins on the two atoms. The other methods ranked up to twelve of its configurations within 2 eV of its lowest, in that basis. Its own lowest few and each of theirs were then run in the triple-zeta basis, where each method gives its lowest. They all start from r²SCAN's orbitals, so they can miss a state that it puts higher or lacks, as where Hartree–Fock would part the two spins further, or slide into another of the same symmetry. No solution's stability was tested, so one may be a saddle point, and too high. For each free atom, up to eight within 2 eV were run in every method. A d-block atom was also run from every high-spin filling of its s and d orbitals, and of their hybrids. Under about 100 eV, Hartree–Fock then made a like search of its own for the pair, and gives the lower of its two results. MP2 and CCSD(T) weren't run on that search's states.", "correlated_methods": "CCSD(T) is unrestricted MP2 in the triple-zeta basis, plus the difference between CCSD(T) and MP2 in the double-zeta one, without its highest empty orbitals. For the pair it's the lowest over the configurations that are lowest in r²SCAN, ωB97M-V or MP2. A run with an amplitude over 0.6 has broken down, and isn't counted, for the pair or for an atom. CCSD(T) also needs the same Hartree–Fock determinant in both bases. So under 100 eV it isn't given where a jump in the difference between their MP2 correlation energies suggests otherwise, as at about 0.2% of points. MP2 and CCSD(T) correlate the outer 29 of the 67 electrons, and are given only at distances where a gap still lies between those and the rest. In MP2 tests of four heavy pairs that freeze shallow shells, that raised the repulsion by up to 4% at 20 to 110 eV, and by up to 16% at a few eV.", "formulas": "ZBL, Kr–C and Molière aren't calculations of this pair. They're the general screened Coulomb formulas that simulators of sputtering and implantation use, with the last two on Firsov's screening length, as in SDTrimSP's manual (Mutzke et al., report IPP 2019-02).", "numerical_checks": "A sample of 89 pairs was searched again, about twice as widely. Atoms with open d shells are the hardest to search, and there is one such atom in 39 of those pairs, and two in 14. Of the sample's 1845 distances, the second search was over 0.05 eV lower at 5 (at worst by 0.08 eV, for Mg–La at 2.2 Å, or 4% of its energy of 2.11 eV), and the first at 4 (at worst by 0.12 eV, for Br–Zr at 2 Å, or 7.1% of its energy of -1.67 eV). At 24 test geometries of 12 pairs, a much finer grid, exact integrals on the same density, and dropping fewer nearly dependent functions each moved r²SCAN's repulsion by at most 0.004 eV, and at most 0.7%.", "lab_check": "This sort of pair hasn't been checked against measurements, which we have only for pairs of noble gases. Pairs of noble gases missed our check against 26 curves of 14 pairs, which were fitted to the scattering of fast beams between 1954 and 1974, and mostly come from one review (Leonas, Sov. Phys. Usp. 15, 266 (1973)). At the middles of those curves, from 0.4 to 78 eV, r²SCAN's closest approach is off by a mean 5.4% (the mark was 5%, the signed mean is +3.7% and the worst 13%), CCSD(T)'s by 5.4% and the ZBL formula's by 9.7%. In its changes between pairs, of a mean 0.61 Å, r²SCAN is off by 21% (the mark was a third), with the right sign in 219 of the 222 over 0.1 Å.", "doubts": ["CCSD(T) puts the free La atom's configuration that is lowest in r²SCAN 0.5 eV over another. So the two methods' curves end in unlike atoms, and r²SCAN's last few eV are less sure, as are the formulas' errors against them.", "Some of these results are doubtful; see the notes after them."], "free_atoms_in_r²SCAN": {"Ne": {"spin": 0, "highest_filled_level_eV": -13.97}, "La": {"spin": 3, "highest_filled_level_eV": -2.94, "spin_in_other_methods": {"LDA": 1, "PBE0": 1, "ωB97M-V": 1, "MP2": 1, "CCSD(T)": 1}}}, "energies_eV": [{"distance_Å": 0.2, "r²SCAN": 9902.3, "LDA": 9885.1, "PBE0": 9899.5, "ωB97M-V": 9902.9, "Hartree–Fock": 9915.8, "MP2": 9911.5, "CCSD(T)": 9911.9, "ZBL": 10192.1, "Kr–C": 9849.0, "Molière": 9581.5}, {"distance_Å": 0.25, "r²SCAN": 6090.1, "LDA": 6075.1, "PBE0": 6088.2, "ωB97M-V": 6091.1, "Hartree–Fock": 6103.0, "MP2": 6097.9, "CCSD(T)": 6098.6, "ZBL": 6287.1, "Kr–C": 6108.9, "Molière": 6082.5}, {"distance_Å": 0.3, "r²SCAN": 4036.5, "LDA": 4023.1, "PBE0": 4035.2, "ωB97M-V": 4038.1, "Hartree–Fock": 4050.0, "MP2": 4044.7, "CCSD(T)": 4045.3, "ZBL": 4104.8, "Kr–C": 4010.3, "Molière": 4124.6}, {"distance_Å": 0.35, "r²SCAN": 2796.1, "LDA": 2783.9, "PBE0": 2795.2, "ωB97M-V": 2798.1, "Hartree–Fock": 2810.7, "MP2": 2804.8, "CCSD(T)": 2805.4, "ZBL": 2795.2, "Kr–C": 2740.7, "Molière": 2927.6}, {"distance_Å": 0.4, "r²SCAN": 1972.4, "LDA": 1961.1, "PBE0": 1971.4, "ωB97M-V": 1974.1, "Hartree–Fock": 1986.5, "MP2": 1980.3, "CCSD(T)": 1980.8, "ZBL": 1967.2, "Kr–C": 1931.3, "Molière": 2146.3}, {"distance_Å": 0.45, "r²SCAN": 1420.5, "LDA": 1410.7, "PBE0": 1420.1, "ωB97M-V": 1422.4, "Hartree–Fock": 1432.9, "MP2": 1427.9, "CCSD(T)": 1428.3, "ZBL": 1421.6, "Kr–C": 1394.7, "Molière": 1610.9}, {"distance_Å": 0.5, "r²SCAN": 1049.1, "LDA": 1040.5, "PBE0": 1048.9, "ωB97M-V": 1050.7, "Hartree–Fock": 1060.6, "MP2": 1056.1, "CCSD(T)": 1056.4, "ZBL": 1050.0, "Kr–C": 1027.8, "Molière": 1230.3}, {"distance_Å": 0.6, "r²SCAN": 614.6, "LDA": 607.7, "PBE0": 614.4, "ωB97M-V": 615.8, "Hartree–Fock": 625.1, "MP2": 619.9, "CCSD(T)": 620.3, "ZBL": 603.0, "Kr–C": 586.3, "Molière": 744.4}, {"distance_Å": 0.7, "r²SCAN": 374.7, "LDA": 369.2, "PBE0": 374.5, "ωB97M-V": 375.3, "Hartree–Fock": 383.5, "MP2": 378.4, "CCSD(T)": 378.9, "ZBL": 364.8, "Kr–C": 352.0, "Molière": 465.8}, {"distance_Å": 0.8, "r²SCAN": 226.5, "LDA": 222.3, "PBE0": 226.5, "ωB97M-V": 227.1, "Hartree–Fock": 233.4, "MP2": 229.2, "CCSD(T)": 229.6, "ZBL": 229.4, "Kr–C": 219.8, "Molière": 298.2}, {"distance_Å": 0.9, "r²SCAN": 138.5, "LDA": 135.4, "PBE0": 138.7, "ωB97M-V": 139.1, "Hartree–Fock": 143.8, "MP2": 140.7, "CCSD(T)": 140.9, "ZBL": 148.6, "Kr–C": 141.3, "Molière": 194.1}, {"distance_Å": 1.0, "r²SCAN": 87.35, "LDA": 84.84, "PBE0": 87.58, "ωB97M-V": 87.85, "Hartree–Fock": 91.42, "MP2": 89.12, "CCSD(T)": 89.21, "ZBL": 98.64, "Kr–C": 92.95, "Molière": 127.9}, {"distance_Å": 1.1, "r²SCAN": 57.23, "LDA": 55.15, "PBE0": 57.44, "ωB97M-V": 57.61, "Hartree–Fock": 60.43, "MP2": 58.67, "CCSD(T)": 58.71, "ZBL": 66.82, "Kr–C": 62.22, "Molière": 85.19}, {"distance_Å": 1.2, "r²SCAN": 38.87, "LDA": 37.05, "PBE0": 39.01, "ωB97M-V": 39.1, "Hartree–Fock": 41.46, "MP2": 39.97, "CCSD(T)": 39.99, "ZBL": 46.08, "Kr–C": 42.22, "Molière": 57.21}, {"distance_Å": 1.3, "r²SCAN": 27.04, "LDA": 25.38, "PBE0": 27.09, "ωB97M-V": 27.15, "Hartree–Fock": 29.19, "MP2": 28.03, "CCSD(T)": 27.87, "ZBL": 32.3, "Kr–C": 28.96, "Molière": 38.69}, {"distance_Å": 1.4, "r²SCAN": 18.97, "LDA": 17.44, "PBE0": 18.95, "ωB97M-V": 18.99, "Hartree–Fock": 20.78, "MP2": 19.56, "CCSD(T)": 19.52, "ZBL": 22.97, "Kr–C": 20.03, "Molière": 26.32}, {"distance_Å": 1.5, "r²SCAN": 13.28, "LDA": 11.87, "PBE0": 13.22, "ωB97M-V": 13.23, "Hartree–Fock": 14.79, "MP2": 13.55, "CCSD(T)": 13.63, "ZBL": 16.56, "Kr–C": 13.96, "Molière": 17.99}, {"distance_Å": 1.6, "r²SCAN": 9.22, "LDA": 7.965, "PBE0": 9.148, "ωB97M-V": 9.137, "Hartree–Fock": 10.47, "MP2": 9.346, "CCSD(T)": 9.424, "ZBL": 12.09, "Kr–C": 9.779, "Molière": 12.36}, {"distance_Å": 1.8, "r²SCAN": 4.415, "LDA": 3.418, "PBE0": 4.31, "ωB97M-V": 4.239, "Hartree–Fock": 5.189, "MP2": 4.448, "CCSD(T)": 4.409, "ZBL": 6.665, "Kr–C": 4.866, "Molière": 5.896}, {"distance_Å": 2.0, "r²SCAN": 2.034, "LDA": 1.389, "PBE0": 2.058, "ωB97M-V": 1.941, "Hartree–Fock": 2.613, "MP2": 2.21, "CCSD(T)": 2.059, "ZBL": 3.819, "Kr–C": 2.456, "Molière": 2.848}, {"distance_Å": 2.2, "r²SCAN": 0.899, "LDA": 0.533, "PBE0": 0.931, "ωB97M-V": 0.917, "Hartree–Fock": 1.34, "MP2": 1.153, "CCSD(T)": 1.053, "ZBL": 2.259, "Kr–C": 1.254, "Molière": 1.389}, {"distance_Å": 2.4, "r²SCAN": 0.408, "LDA": 0.169, "PBE0": 0.441, "ωB97M-V": 0.427, "Hartree–Fock": 0.709, "MP2": 0.648, "CCSD(T)": 0.54, "ZBL": 1.371, "Kr–C": 0.645, "Molière": 0.684}, {"distance_Å": 2.6, "r²SCAN": 0.204, "LDA": 0.045, "PBE0": 0.232, "ωB97M-V": 0.224, "Hartree–Fock": 0.412, "MP2": 0.428, "CCSD(T)": 0.318, "ZBL": 0.849, "Kr–C": 0.335, "Molière": 0.339}, {"distance_Å": 2.8, "r²SCAN": 0.108, "LDA": 0.007, "PBE0": 0.137, "ωB97M-V": 0.136, "Hartree–Fock": 0.263, "MP2": 0.321, "CCSD(T)": 0.214, "ZBL": 0.534, "Kr–C": 0.174, "Molière": 0.169}, {"distance_Å": 3.0, "r²SCAN": 0.062, "LDA": -0.008, "PBE0": 0.088, "ωB97M-V": 0.09, "Hartree–Fock": 0.181, "MP2": 0.259, "CCSD(T)": 0.156, "ZBL": 0.34, "Kr–C": 0.091, "Molière": 0.085}], "closest_approach": {"about": "The turning point of a head-on collision with that energy in the centre-of-mass frame, by interpolating each method's energies.", "values": [{"energy_eV": 1, "distance_Å": {"r²SCAN": 2.173, "LDA": 2.071, "PBE0": 2.182, "ωB97M-V": 2.177, "Hartree–Fock": 2.29, "MP2": 2.246, "CCSD(T)": 2.215, "ZBL": 2.531, "Kr–C": 2.268, "Molière": 2.292}, "formulas'_errors_in_%_of_r²SCAN's_distance": {"ZBL": 16.4, "Kr–C": 4.3, "Molière": 5.5}, "of_the_methods_but_Hartree–Fock": {"spread_in_%_of_r²SCAN's_distance": 8.1, "against_ZBL": "all stop the atoms closer together"}}, {"energy_eV": 3, "distance_Å": {"r²SCAN": 1.901, "LDA": 1.83, "PBE0": 1.899, "ωB97M-V": 1.888, "Hartree–Fock": 1.959, "MP2": 1.911, "CCSD(T)": 1.9, "ZBL": 2.091, "Kr–C": 1.941, "Molière": 1.986}, "formulas'_errors_in_%_of_r²SCAN's_distance": {"ZBL": 10.0, "Kr–C": 2.1, "Molière": 4.5}, "of_the_methods_but_Hartree–Fock": {"spread_in_%_of_r²SCAN's_distance": 4.3, "against_ZBL": "all stop the atoms closer together"}}, {"energy_eV": 10, "distance_Å": {"r²SCAN": 1.578, "LDA": 1.544, "PBE0": 1.576, "ωB97M-V": 1.576, "Hartree–Fock": 1.613, "MP2": 1.582, "CCSD(T)": 1.584, "ZBL": 1.662, "Kr–C": 1.594, "Molière": 1.657}, "formulas'_errors_in_%_of_r²SCAN's_distance": {"ZBL": 5.3, "Kr–C": 1.0, "Molière": 5.0}, "of_the_methods_but_Hartree–Fock": {"spread_in_%_of_r²SCAN's_distance": 2.6, "against_ZBL": "all stop the atoms closer together"}}, {"energy_eV": 30, "distance_Å": {"r²SCAN": 1.271, "LDA": 1.255, "PBE0": 1.272, "ωB97M-V": 1.272, "Hartree–Fock": 1.292, "MP2": 1.281, "CCSD(T)": 1.279, "ZBL": 1.321, "Kr–C": 1.291, "Molière": 1.366}, "formulas'_errors_in_%_of_r²SCAN's_distance": {"ZBL": 4.0, "Kr–C": 1.5, "Molière": 7.5}, "of_the_methods_but_Hartree–Fock": {"spread_in_%_of_r²SCAN's_distance": 2.0, "against_ZBL": "all stop the atoms closer together"}}, {"energy_eV": 100, "distance_Å": {"r²SCAN": 0.97, "LDA": 0.964, "PBE0": 0.97, "ωB97M-V": 0.971, "Hartree–Fock": 0.979, "MP2": 0.974, "CCSD(T)": 0.974, "ZBL": 0.997, "Kr–C": 0.982, "Molière": 1.06}, "formulas'_errors_in_%_of_r²SCAN's_distance": {"ZBL": 2.8, "Kr–C": 1.3, "Molière": 9.3}, "of_the_methods_but_Hartree–Fock": {"spread_in_%_of_r²SCAN's_distance": 1.1, "against_ZBL": "all stop the atoms closer together"}}, {"energy_eV": 300, "distance_Å": {"r²SCAN": 0.744, "LDA": 0.741, "PBE0": 0.744, "ωB97M-V": 0.745, "Hartree–Fock": 0.749, "MP2": 0.746, "CCSD(T)": 0.747, "ZBL": 0.741, "Kr–C": 0.733, "Molière": 0.799}, "formulas'_errors_in_%_of_r²SCAN's_distance": {"ZBL": -0.4, "Kr–C": -1.5, "Molière": 7.3}, "of_the_methods_but_Hartree–Fock": {"spread_in_%_of_r²SCAN's_distance": 0.8, "against_ZBL": "they disagree on the sign"}}, {"energy_eV": 1000, "distance_Å": {"r²SCAN": 0.508, "LDA": 0.507, "PBE0": 0.508, "ωB97M-V": 0.509, "Hartree–Fock": 0.51, "MP2": 0.51, "CCSD(T)": 0.51, "ZBL": 0.508, "Kr–C": 0.505, "Molière": 0.54}, "formulas'_errors_in_%_of_r²SCAN's_distance": {"ZBL": 0.0, "Kr–C": -0.7, "Molière": 6.3}, "of_the_methods_but_Hartree–Fock": {"spread_in_%_of_r²SCAN's_distance": 0.5, "against_ZBL": "they disagree on the sign"}}, {"energy_eV": 3000, "distance_Å": {"r²SCAN": 0.3402, "LDA": 0.3396, "PBE0": 0.3401, "ωB97M-V": 0.3402, "Hartree–Fock": 0.3408, "MP2": 0.3406, "CCSD(T)": 0.3406, "ZBL": 0.3404, "Kr–C": 0.3377, "Molière": 0.3463}, "formulas'_errors_in_%_of_r²SCAN's_distance": {"ZBL": 0.1, "Kr–C": -0.7, "Molière": 1.8}, "of_the_methods_but_Hartree–Fock": {"spread_in_%_of_r²SCAN's_distance": 0.3, "against_ZBL": "they disagree on the sign"}}]}, "momentum_transfer_cross_section": {"about": "The classical scattering integral of 1 − cos θ over the impact area, at that energy in the centre-of-mass frame, by our own quadrature. A calculated curve counts only where it's positive, so the pair's attraction is left out. The nuclear stopping is the energy that the moving atom loses to one at rest, integrated over the impact area, and so is that area times half its loss in a head-on collision. It's for the elements' mean masses, and leaves out electronic stopping.", "values": [{"energy_eV": 100, "area_Å²": {"r²SCAN": 3.49, "LDA": 3.44, "PBE0": 3.49, "ωB97M-V": 3.5, "Hartree–Fock": 3.57, "MP2": 3.52, "CCSD(T)": 3.52, "ZBL": 3.72, "Kr–C": 3.6, "Molière": 4.15}, "formulas'_errors_in_%_of_r²SCAN's_area": {"ZBL": 6.6, "Kr–C": 3.4, "Molière": 18.9}, "nuclear_stopping": {"Ne on La": {"energy_in_the_laboratory_eV": 115, "eV_Å²": {"r²SCAN": 88.4, "ZBL": 94.3}}, "La on Ne": {"energy_in_the_laboratory_eV": 788, "eV_Å²": {"r²SCAN": 609.0, "ZBL": 649.0}}}}, {"energy_eV": 300, "area_Å²": {"r²SCAN": 2.09, "LDA": 2.07, "PBE0": 2.09, "ωB97M-V": 2.09, "Hartree–Fock": 2.12, "MP2": 2.1, "CCSD(T)": 2.1, "ZBL": 2.13, "Kr–C": 2.08, "Molière": 2.46}, "formulas'_errors_in_%_of_r²SCAN's_area": {"ZBL": 1.9, "Kr–C": -0.4, "Molière": 17.8}, "nuclear_stopping": {"Ne on La": {"energy_in_the_laboratory_eV": 344, "eV_Å²": {"r²SCAN": 159.0, "ZBL": 162.0}}, "La on Ne": {"energy_in_the_laboratory_eV": 2365, "eV_Å²": {"r²SCAN": 1090.0, "ZBL": 1110.0}}}}, {"energy_eV": 1000, "area_Å²": {"r²SCAN": 1.06, "LDA": 1.05, "PBE0": 1.06, "ωB97M-V": 1.06, "Hartree–Fock": 1.07, "MP2": 1.07, "CCSD(T)": 1.07, "ZBL": 1.05, "Kr–C": 1.03, "Molière": 1.21}, "formulas'_errors_in_%_of_r²SCAN's_area": {"ZBL": -1.2, "Kr–C": -2.8, "Molière": 14.0}, "nuclear_stopping": {"Ne on La": {"energy_in_the_laboratory_eV": 1145, "eV_Å²": {"r²SCAN": 269.0, "ZBL": 266.0}}, "La on Ne": {"energy_in_the_laboratory_eV": 7883, "eV_Å²": {"r²SCAN": 1850.0, "ZBL": 1830.0}}}}, {"energy_eV": 3000, "area_Å²": {"r²SCAN": 0.497, "LDA": 0.495, "PBE0": 0.497, "ωB97M-V": 0.497, "Hartree–Fock": 0.5, "MP2": 0.498, "CCSD(T)": 0.499, "ZBL": 0.495, "Kr–C": 0.488, "Molière": 0.538}, "formulas'_errors_in_%_of_r²SCAN's_area": {"ZBL": -0.4, "Kr–C": -1.7, "Molière": 8.3}, "nuclear_stopping": {"Ne on La": {"energy_in_the_laboratory_eV": 3436, "eV_Å²": {"r²SCAN": 378.0, "ZBL": 377.0}}, "La on Ne": {"energy_in_the_laboratory_eV": 23650, "eV_Å²": {"r²SCAN": 2600.0, "ZBL": 2590.0}}}}]}, "electronic_states": {"about": "In r²SCAN. The screening is the energy as a share of the bare nuclei's repulsion. The spin is the excess of electrons with one spin over those with the other, or 2S. Where S² is well over S(S + 1), the determinant mixes several spin states, and its spin needn't be the true ground state's. Other methods' spins are given where their lowest configuration's differs. A dipole is positive if the second atom's end is. The next configuration's energy is over the lowest's, and is given only where one that was run lies within 1 eV. It has to differ in its numbers of σ, π, δ or φ electrons, or of doubly filled orbitals.", "values": [{"distance_Å": 0.2, "screening": 0.241, "electrons": "27 σ, 28 π, 12 δ", "spin": 1, "S²": 0.75, "highest_filled_level_eV": -2.59, "dipole_D": -0.69, "next_configuration_eV": 0.18, "starts_tried": 15}, {"distance_Å": 0.25, "screening": 0.185, "electrons": "27 σ, 28 π, 12 δ", "spin": 1, "S²": 0.75, "highest_filled_level_eV": -2.28, "dipole_D": -1.98, "next_configuration_eV": 0.36, "starts_tried": 9}, {"distance_Å": 0.3, "screening": 0.148, "electrons": "27 σ, 28 π, 12 δ", "spin": 1, "S²": 0.75, "highest_filled_level_eV": -2.23, "dipole_D": -1.58, "next_configuration_eV": 0.32, "starts_tried": 8}, {"distance_Å": 0.35, "screening": 0.119, "electrons": "27 σ, 28 π, 12 δ", "spin": 1, "S²": 0.75, "highest_filled_level_eV": -2.24, "dipole_D": -1.44, "next_configuration_eV": 0.14, "starts_tried": 18}, {"distance_Å": 0.4, "screening": 0.0961, "electrons": "27 σ, 28 π, 12 δ", "spin": 1, "S²": 0.75, "highest_filled_level_eV": -2.33, "dipole_D": -1.07, "spin_in_other_methods": {"Hartree–Fock": 3}, "next_configuration_eV": 0.04, "starts_tried": 19}, {"distance_Å": 0.45, "screening": 0.0779, "electrons": "27 σ, 29 π, 11 δ", "spin": 3, "S²": 3.76, "highest_filled_level_eV": -3.05, "dipole_D": -0.65, "spin_in_other_methods": {"LDA": 1}, "next_configuration_eV": 0.21, "starts_tried": 28}, {"distance_Å": 0.5, "screening": 0.0639, "electrons": "27 σ, 29 π, 11 δ", "spin": 3, "S²": 3.76, "highest_filled_level_eV": -2.8, "dipole_D": -0.1, "spin_in_other_methods": {"LDA": 1, "ωB97M-V": 1, "Hartree–Fock": 5, "MP2": 5, "CCSD(T)": 1}, "next_configuration_eV": 0.28, "starts_tried": 25}, {"distance_Å": 0.6, "screening": 0.0449, "electrons": "29 σ, 28 π, 10 δ", "spin": 3, "S²": 3.76, "highest_filled_level_eV": -3.28, "dipole_D": 3.94, "next_configuration_eV": 0.04, "starts_tried": 25}, {"distance_Å": 0.7, "screening": 0.032, "electrons": "30 σ, 28 π, 9 δ", "spin": 1, "S²": 0.76, "highest_filled_level_eV": -3.3, "dipole_D": 5.2, "next_configuration_eV": 0.35, "starts_tried": 22}, {"distance_Å": 0.8, "screening": 0.0221, "electrons": "30 σ, 28 π, 9 δ", "spin": 1, "S²": 1.11, "highest_filled_level_eV": -3.19, "dipole_D": 4.36, "next_configuration_eV": 0.03, "starts_tried": 21}, {"distance_Å": 0.9, "screening": 0.0152, "electrons": "30 σ, 28 π, 9 δ", "spin": 1, "S²": 1.34, "highest_filled_level_eV": -3.07, "dipole_D": 3.27, "spin_in_other_methods": {"Hartree–Fock": 3}, "next_configuration_eV": 0.03, "starts_tried": 27}, {"distance_Å": 1.0, "screening": 0.0106, "electrons": "30 σ, 28 π, 9 δ", "spin": 1, "S²": 1.43, "highest_filled_level_eV": -3.04, "dipole_D": 2.12, "next_configuration_eV": 0.05, "starts_tried": 25}, {"distance_Å": 1.1, "screening": 0.00767, "electrons": "30 σ, 28 π, 9 δ", "spin": 1, "S²": 1.42, "highest_filled_level_eV": -3.07, "dipole_D": 0.98, "next_configuration_eV": 0.05, "starts_tried": 26}, {"distance_Å": 1.2, "screening": 0.00568, "electrons": "30 σ, 28 π, 9 δ", "spin": 1, "S²": 1.37, "highest_filled_level_eV": -3.11, "dipole_D": 0.06, "next_configuration_eV": 0.09, "starts_tried": 23}, {"distance_Å": 1.3, "screening": 0.00428, "electrons": "30 σ, 28 π, 9 δ", "spin": 1, "S²": 1.3, "highest_filled_level_eV": -3.13, "dipole_D": -0.58, "next_configuration_eV": 0.15, "starts_tried": 26}, {"distance_Å": 1.4, "screening": 0.00324, "electrons": "30 σ, 28 π, 9 δ", "spin": 1, "S²": 1.24, "highest_filled_level_eV": -3.08, "dipole_D": -0.97, "next_configuration_eV": 0.21, "starts_tried": 24}, {"distance_Å": 1.5, "screening": 0.00243, "electrons": "30 σ, 28 π, 9 δ", "spin": 1, "S²": 1.22, "highest_filled_level_eV": -3.01, "dipole_D": -1.16, "next_configuration_eV": 0.24, "starts_tried": 23}, {"distance_Å": 1.6, "screening": 0.0018, "electrons": "30 σ, 28 π, 9 δ", "spin": 1, "S²": 1.22, "highest_filled_level_eV": -2.96, "dipole_D": -1.22, "next_configuration_eV": 0.24, "starts_tried": 21}, {"distance_Å": 1.8, "screening": 0.000968, "electrons": "30 σ, 28 π, 9 δ", "spin": 1, "S²": 0.93, "highest_filled_level_eV": -3.1, "dipole_D": -1.64, "next_configuration_eV": 0.11, "starts_tried": 23}, {"distance_Å": 2.0, "screening": 0.000496, "electrons": "30 σ, 29 π, 8 δ", "spin": 1, "S²": 1.51, "highest_filled_level_eV": -2.69, "dipole_D": -1.32, "next_configuration_eV": 0.07, "starts_tried": 24}, {"distance_Å": 2.2, "screening": 0.000241, "electrons": "30 σ, 29 π, 8 δ", "spin": 1, "S²": 1.53, "highest_filled_level_eV": -2.87, "dipole_D": -1.22, "spin_in_other_methods": {"Hartree–Fock": 3}, "next_configuration_eV": 0.04, "starts_tried": 30}, {"distance_Å": 2.4, "screening": 0.000119, "electrons": "30 σ, 29 π, 8 δ", "spin": 1, "S²": 1.56, "highest_filled_level_eV": -3.01, "dipole_D": -1.14, "spin_in_other_methods": {"Hartree–Fock": 3}, "next_configuration_eV": 0.02, "starts_tried": 27}, {"distance_Å": 2.6, "screening": 6.45e-05, "electrons": "30 σ, 29 π, 8 δ", "spin": 1, "S²": 1.57, "highest_filled_level_eV": -3.12, "dipole_D": -1.06, "spin_in_other_methods": {"Hartree–Fock": 3}, "next_configuration_eV": 0.0, "starts_tried": 28}, {"distance_Å": 2.8, "screening": 3.67e-05, "electrons": "29 σ, 29 π, 9 δ", "spin": 3, "S²": 3.75, "highest_filled_level_eV": -2.79, "dipole_D": -0.93, "spin_in_other_methods": {"LDA": 1, "PBE0": 1, "ωB97M-V": 1, "MP2": 1, "CCSD(T)": 1}, "next_configuration_eV": 0.01, "starts_tried": 21}, {"distance_Å": 3.0, "screening": 2.25e-05, "electrons": "29 σ, 29 π, 9 δ", "spin": 3, "S²": 3.75, "highest_filled_level_eV": -2.85, "dipole_D": -0.78, "spin_in_other_methods": {"LDA": 1, "PBE0": 1, "ωB97M-V": 1, "MP2": 1, "CCSD(T)": 1}, "next_configuration_eV": 0.02, "starts_tried": 21}]}, "convergence_with_the_basis": [{"distance_Å": 0.35, "r²SCAN_eV": {"double_zeta": 2840.5, "triple_zeta": 2796.1, "quadruple_zeta": 2787.0}, "triple_over_quadruple_in_%": 0.3}, {"distance_Å": 0.7, "r²SCAN_eV": {"double_zeta": 381.4, "triple_zeta": 374.7, "quadruple_zeta": 373.8}, "triple_over_quadruple_in_%": 0.3}, {"distance_Å": 1.3, "r²SCAN_eV": {"double_zeta": 27.6, "triple_zeta": 27.04, "quadruple_zeta": 26.86}, "triple_over_quadruple_in_%": 0.6}, {"distance_Å": 2.0, "r²SCAN_eV": {"double_zeta": 2.067, "triple_zeta": 2.034, "quadruple_zeta": 2.021}, "triple_over_quadruple_in_%": 0.6}], "against_VASP": {"about": "How close VASP's PAW files can come. These are other runs than those above: r²SCAN without spin and with Fermi smearing of 0.3 eV, for the pair and its atoms, so that both codes treat spin and occupations alike. The values are free energies. VASP had its PBE-made files, a cubic box of 11 Å and the stated cutoff. Its error is against PySCF with all electrons, and includes those of its frozen cores, its overlapping spheres, its cutoff and its box, and that of PySCF's basis. The box's reached 3.5% in tests with Cs, at 3 eV. VASP's error is given as a percentage only where the all-electron repulsion is over 3 eV. A null is a run that didn't converge or finish, as VASP's may not where its spheres overlap far.", "values": [{"distance_Å": 0.8, "all_electrons_eV": 226.4, "VASP_eV": {"Ne and La_s at 400 eV": 351.7, "Ne and La at 400 eV": 202.1, "Ne_GW and La_GW at 900 eV": 219.6}, "error_in_%": {"Ne and La_s at 400 eV": 55.3, "Ne and La at 400 eV": -10.7, "Ne_GW and La_GW at 900 eV": -3.0}}, {"distance_Å": 0.9, "all_electrons_eV": 138.5, "VASP_eV": {"Ne and La_s at 400 eV": 258.3, "Ne and La at 400 eV": 136.6, "Ne_GW and La_GW at 900 eV": 139.3}, "error_in_%": {"Ne and La_s at 400 eV": 86.5, "Ne and La at 400 eV": -1.4, "Ne_GW and La_GW at 900 eV": 0.6}}, {"distance_Å": 1.0, "all_electrons_eV": 87.29, "VASP_eV": {"Ne and La_s at 400 eV": 188.2, "Ne and La at 400 eV": 93.72, "Ne_GW and La_GW at 900 eV": 88.9}, "error_in_%": {"Ne and La_s at 400 eV": 115.6, "Ne and La at 400 eV": 7.4, "Ne_GW and La_GW at 900 eV": 1.8}}, {"distance_Å": 1.1, "all_electrons_eV": 57.18, "VASP_eV": {"Ne and La_s at 400 eV": 134.6, "Ne and La at 400 eV": 64.21, "Ne_GW and La_GW at 900 eV": 57.99}, "error_in_%": {"Ne and La_s at 400 eV": 135.4, "Ne and La at 400 eV": 12.3, "Ne_GW and La_GW at 900 eV": 1.4}}, {"distance_Å": 1.2, "all_electrons_eV": 38.83, "VASP_eV": {"Ne and La_s at 400 eV": 93.39, "Ne and La at 400 eV": 43.74, "Ne_GW and La_GW at 900 eV": 39.13}, "error_in_%": {"Ne and La_s at 400 eV": 140.5, "Ne and La at 400 eV": 12.7, "Ne_GW and La_GW at 900 eV": 0.8}}, {"distance_Å": 1.3, "all_electrons_eV": 27.01, "VASP_eV": {"Ne and La_s at 400 eV": 61.66, "Ne and La at 400 eV": 29.62, "Ne_GW and La_GW at 900 eV": 27.1}, "error_in_%": {"Ne and La_s at 400 eV": 128.3, "Ne and La at 400 eV": 9.7, "Ne_GW and La_GW at 900 eV": 0.3}}, {"distance_Å": 1.4, "all_electrons_eV": 18.95, "VASP_eV": {"Ne and La_s at 400 eV": 38.22, "Ne and La at 400 eV": 20.03, "Ne_GW and La_GW at 900 eV": 18.94}, "error_in_%": {"Ne and La_s at 400 eV": 101.7, "Ne and La at 400 eV": 5.7, "Ne_GW and La_GW at 900 eV": -0.1}}, {"distance_Å": 1.5, "all_electrons_eV": 13.26, "VASP_eV": {"Ne and La_s at 400 eV": 22.51, "Ne and La at 400 eV": 13.61, "Ne_GW and La_GW at 900 eV": 13.19}, "error_in_%": {"Ne and La_s at 400 eV": 69.8, "Ne and La at 400 eV": 2.7, "Ne_GW and La_GW at 900 eV": -0.5}}, {"distance_Å": 1.6, "all_electrons_eV": 9.186, "VASP_eV": {"Ne and La_s at 400 eV": 12.96, "Ne and La at 400 eV": 9.274, "Ne_GW and La_GW at 900 eV": 9.116}, "error_in_%": {"Ne and La_s at 400 eV": 41.1, "Ne and La at 400 eV": 1.0, "Ne_GW and La_GW at 900 eV": -0.8}}, {"distance_Å": 1.8, "all_electrons_eV": 4.265, "VASP_eV": {"Ne and La_s at 400 eV": 4.668, "Ne and La at 400 eV": 4.255, "Ne_GW and La_GW at 900 eV": 4.237}, "error_in_%": {"Ne and La_s at 400 eV": 9.4, "Ne and La at 400 eV": -0.2, "Ne_GW and La_GW at 900 eV": -0.7}}, {"distance_Å": 2.0, "all_electrons_eV": 1.904, "VASP_eV": {"Ne and La_s at 400 eV": 2.062, "Ne and La at 400 eV": 1.897, "Ne_GW and La_GW at 900 eV": 1.891}}]}, "notes_on_the_results": {"doubts": ["At 1.3 Å a coupled-cluster amplitude is over 0.25, so one determinant describes the pair poorly, and MP2 and CCSD(T) are less sure there."]}, "run_times": ["a free atom's levels in PySCF, in r²SCAN and then Hartree–Fock, to choose its frozen core, 2 runs (1 atoms): 2 to 38 s each on 16 vCPUs (AMD EPYC).", "all-electron runs of a free atom in PySCF: a search of its configurations in r²SCAN, and then LDA, PBE0, ωB97M-V, Hartree–Fock, MP2 and CCSD(T), 2 runs (1 atoms): 15 to 257 s each on 16 vCPUs (AMD EPYC).", "all-electron runs of the pair at each distance in PySCF: a search of its configurations in r²SCAN, and then LDA, PBE0, ωB97M-V, Hartree–Fock, MP2 and CCSD(T) (2 atoms): 4,529 s on 32 vCPUs (AMD EPYC).", "a search of the pair's configurations, in all-electron Hartree–Fock in PySCF (2 atoms): 6,864 s on 16 vCPUs (AMD EPYC).", "all-electron runs of a free atom in PySCF, from each high-spin filling of its s and d orbitals: r²SCAN, LDA, PBE0, ωB97M-V, Hartree–Fock, MP2 and CCSD(T) (1 atoms): 652 s on 16 vCPUs (Intel Xeon).", "all-electron r²SCAN single points without spin in PySCF, of the pair and its atoms (2 atoms): 131 s on 16 vCPUs (AMD EPYC)."]}